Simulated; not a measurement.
{"formula": "Zr2MoNi", "space_group": "P4/mmm", "property": "Bader charges", "method": {"name": "r²SCAN, with Bader's analysis of the density", "program": "our DFT code", "known_error": "In our tests on over 100 crystals, our DFT code's and VASP's mean charges of an element differed by 0.01 e in the median, and by about 0.3 e at most, in perchlorates, where our DFT code's match a calculation with all the electrons."}, "notes": ["A Bader charge is not an oxidation state: in a salt it's usually smaller, and in an alloy it also counts how the atoms share the space.", "Our own script averages the atoms' charges, and gives any maximum of the density on a bond between two like atoms of a non-metal or metalloid to those atoms.", "Electrons between the atoms, as in an electride, count as an atom's unless the density has a maximum there."], "structure": {"cell": {"a": 3.304, "c": 6.405}, "sites": [["Zr", "2g", 0, 0, 0.252], ["Mo", "1c", 0.5, 0.5, 0], ["Ni", "1d", 0.5, 0.5, 0.5]], "relaxed_in": "r²SCAN", "starting_structure": "a calculated one from the Alexandria database"}, "values": {"mean_charges_e": {"Zr": 1.21, "Mo": -1.15, "Ni": -1.26}, "mean_basin_volumes_Å3": {"Zr": 14.8, "Mo": 21.5, "Ni": 18.8}}, "ground_state": {"method": "r²SCAN", "program": "our DFT code", "energy_above_hull_meV_per_atom": 94, "magnetic_order": "none"}, "run_times": {"this_property": ["Our DFT code, r²SCAN single point with Bader charges (4 atoms, 3,072 k-points): 28 s on 4 vCPUs (Intel Xeon)."]}}